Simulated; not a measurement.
{"formula": "NaSc2PaO6", "space_group": "R3", "property": "relaxed structure and formation energy", "method": {"name": "r²SCAN", "program": "dft", "known_error": "On compounds of Pa to Cm in our tests, with or without rVV10, it missed over 50 measured formation enthalpies by 0.07 to 0.08 eV per atom and 147 volumes by 2.2% on average. Its competing phases and elements may have used any of our builds. Put on one zero, their energies agreed within 0.13 meV per atom in nine of ten, but about one magnetic run in fifty ended in another state."}, "notes": ["A learned potential took the relaxation's first steps, and DFT finished it. No distortion of lower symmetry was looked for, except any that an order of spins or orbitals brings, so the crystal may be unstable against one.", "The values with spin–orbit coupling rest on a further run, with no atom moved. All the others leave it out. With Pa to Cm we haven't tested the coupling's effect on the formation energy against measurement, and it can differ much between functionals and between programs.", "The hull is built from a list of measured and predicted phases of these elements, in the same method. Most of those were relaxed by a learned potential and then loosely by DFT, which in a few left the potential's cell as it was.", "In our tests the cohesive energies of 22 transition metals missed by 0.4 eV per atom on average, and a compound carries its elements' errors in proportion.", "In our tests the cohesive energies of Th to Cm missed by up to 1 eV per atom.", "A label such as Sc1 counts that element's sites, in the structure's order.", "The formation energy is relative to bcc Na, hcp Sc (ferromagnetic in r²SCAN, unlike the real metal; the moments lower that metal by about 40 meV per Sc atom), tetragonal Pa and O₂ molecules.", "Our list of phases has no other structure of this formula, so none was compared.", "Few compounds of Pa have been made, so a missing competing phase is likelier than usual.", "Protactinium has no stable isotope, so this crystal is radioactive.", "Where empty 5f levels set the gap, that in r²SCAN can be far narrower than a hybrid functional's, and we haven't tested it against measurement.", "With spin–orbit coupling a gap in r²SCAN is usually too narrow, so it needn't be nearer the real one than the gap without."], "structure": {"cell": {"a": 5.597, "c": 14.454}, "sites": [["Na", "3a", 0, 0, 0], ["Sc", "3a", 0, 0, 0.222], ["Sc", "3a", 0, 0, 0.7277], ["Pa", "3a", 0, 0, 0.514], ["O", "9b", 0.0395, 0.3428, 0.7958], ["O", "9b", 0.0887, 0.7262, 0.2867]], "relaxed_in": "r²SCAN", "before_relaxation": {"source": "a calculated one from the Alexandria database", "space_group": "R3", "cell": {"a": 5.638, "c": 14.648}, "sites": [["Na", "3a", 0, 0, 0], ["Sc", "3a", 0, 0, 0.2223], ["Sc", "3a", 0, 0, 0.7286], ["Pa", "3a", 0, 0, 0.5159], ["O", "9b", 0.0363, 0.3415, 0.796], ["O", "9b", 0.0891, 0.7271, 0.2866]]}}, "values": {"formation_energy_eV_per_atom": -3.51, "energy_above_hull_meV_per_atom": 89, "cohesive_energy_eV_per_atom": 6.77, "band_gap_eV": 3.72, "gap_is_direct": true, "least_direct_gap_eV": 3.72, "density_g_per_cm3": 5.59, "volume_Å3_per_atom": 13.07, "magnetic_order": "none", "formation_energy_with_spin_orbit_eV_per_atom": -3.521, "band_gap_with_spin_orbit_eV": 3.49, "least_direct_gap_with_spin_orbit_eV": 3.51, "dimensions_of_bonding": 3, "is_polar": true, "nearest_neighbours_Å": {"Sc–O": 2.06, "Pa–O": 2.19, "Na–O": 2.38}, "neighbours": {"Na": "6 O (3 at 2.38 and 3 at 2.55 Å) [NaO₆ octahedron, angles 72 to 112°]", "Sc1": "6 O (3 at 2.06 and 3 at 2.19 Å) [ScO₆ octahedron, angles 81 to 101°]", "Sc2": "6 O (3 at 2.07 and 3 at 2.21 Å) [ScO₆ octahedron, angles 76 to 99°]", "Pa": "6 O at 2.19 Å [PaO₆ octahedron, angles 76 to 109°]", "O1": "2 Sc at 2.07 and 2.19 Å, 1 Pa at 2.19 Å and 1 Na at 2.55 Å", "O2": "2 Sc at 2.06 and 2.21 Å, 1 Pa at 2.19 Å and 1 Na at 2.38 Å"}, "shortest_distances_of_other_pairs_Å": {"Sc–Pa": 3.09, "Na–Sc": 3.21, "Na–Pa": 3.91, "Sc–Sc": 3.98}, "lowest_mixture_of_other_formulas": [{"formula": "NaPa3O8", "space_group": "C2/m", "share_of_atoms": 0.4, "formation_energy_eV_per_atom": -3.708, "structure_is_from": "our own calculations"}, {"formula": "Sc2O3", "space_group": "Ia-3", "share_of_atoms": 0.333, "formation_energy_eV_per_atom": -3.857, "structure_is_from": "the Materials Project"}, {"formula": "NaScO2", "space_group": "R-3m", "share_of_atoms": 0.267, "formation_energy_eV_per_atom": -3.114, "structure_is_from": "the Materials Project"}], "energy_above_that_mixture_meV_per_atom": 89}, "notes_on_the_results": {"notes": ["Through its 6 O, Na shares a face with 1 Sc, edges with 3 Sc, and corners with 3 Sc and 6 Pa. Through its 6 O, Sc1 shares a face with 1 Na, edges with 3 Pa, and corners with 3 Na and 6 Sc (Sc–O–Sc 138 to 146°). Through its 6 O, Sc2 shares a face with 1 Pa, edges with 3 Na, and corners with 6 Sc (Sc–O–Sc 138 to 146°) and 3 Pa. Through its 6 O, Pa shares a face with 1 Sc, edges with 3 Sc, and corners with 6 Na and 3 Sc.", "No moments survive from a start with parallel spins.", "The band gap is direct, at the zone-boundary point k = (0.5, 0, 0.5). The conduction bands are as low at a point near k = (0.36, 0.11, 0.67), to within 0.01 eV. Here k is in the reciprocal axes of the conventional cell."]}, "run_times": {"relaxation_and_ground_state": ["The learned potential PET-MAD, first guess at the structure, which DFT may not use (10 atoms): 10 s on 4 vCPUs (Intel Xeon).", "r²SCAN single point, 3 runs (10 atoms): from 7 s (4×4×4 k-mesh) to 22 s (7×7×7 k-mesh) on 4 vCPUs (Intel Xeon), summing to 41 s.", "r²SCAN relaxation (10 atoms, 4×4×4 k-mesh, 6 steps): 12 s on 4 vCPUs (Intel Xeon).", "r²SCAN single point with band energies, 3 runs (10 atoms, 4×4×4 k-mesh): from 6 s (bands at 19 k-points) to 14 s (bands at 90 k-points) on 4 vCPUs (Intel Xeon), summing to 30 s.", "r²SCAN+SOC single point with band energies (10 atoms, 4×4×4 k-mesh, bands at 10 k-points): 17 s on 4 vCPUs (Intel Xeon).", "r²SCAN+SOC single point with band energies (10 atoms, 4×4×4 k-mesh, with a search for the band edges over many further k-points): 8 s on 16 vCPUs (Intel Xeon).", "Together these used 9.5 vCPU-minutes."]}}